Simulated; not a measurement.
{"formula": "Mg2Co5GaSi2", "space_group": "P4/mbm", "property": "electric field gradients and quadrupole couplings", "method": {"name": "r²SCAN", "program": "dft", "known_error": "In our tests on 74 crystals, none a known magnet or with a U, 83 quadrupole couplings lay typically 10% from the measured ones, but small ones can be far off, and in four salts with nearly degenerate d orbitals Fe's Mössbauer splittings were mostly 1.6 to 3 times too large."}, "notes": ["The gradients are for atoms at rest. Vzz is the tensor's principal value of largest size. A coupling is the size of eQVzz/h, for the isotope's tabulated quadrupole moment Q (Stone, IAEA, INDC(NDS)-0833, 2021). A site's number counts its element's sites in the structure's order.", "At Mg, Co1, Co2 and Si, a coarser mesh of k-points may change the gradient by up to a quarter, or by 0.04 × 10²¹ V/m² where it is small.", "The gradients are those of the magnetic state, whose order, uneven filling of the orbitals or slight distortion can give a site a gradient or an asymmetry that the structure's symmetry forbids. Where it makes a site's atoms differ, the largest is given. An NQR line leaves out the hyperfine field of that order, which would split it.", "The remaining notes are on the crystal's structure and ground state.", "r²SCAN puts the magnetic metals Cr, Fe and Co too low in energy beside many of their compounds, so one that has been made can seem unstable, most of all where that element is among its competing phases.", "r²SCAN can give a metal moments that are too large, or that the real one lacks, and can choose the wrong order."], "caution": "Some of these results are doubtful; see the notes after them.", "values": {"sites": {"Mg": {"Vzz_1e21_V_per_m2": 0.95, "asymmetry": 0.52, "isotope": "25Mg", "quadrupole_coupling_size_MHz": 4.59, "highest_NQR_line_MHz": 1.31}, "Co1": {"Vzz_1e21_V_per_m2": 4.6, "asymmetry": 0.76, "isotope": "59Co", "quadrupole_coupling_size_MHz": 46.8, "highest_NQR_line_MHz": 9.4}, "Co2": {"Vzz_1e21_V_per_m2": -3.79, "asymmetry": 0.02, "isotope": "59Co", "quadrupole_coupling_size_MHz": 38.4, "highest_NQR_line_MHz": 8.24}, "Ga": {"Vzz_1e21_V_per_m2": 1.59, "asymmetry": 0.0, "Vzz_axis": "along c", "isotope": "69Ga", "quadrupole_coupling_size_MHz": 6.59, "highest_NQR_line_MHz": 3.29}, "Si": {"Vzz_1e21_V_per_m2": 0.38, "asymmetry": 0.95}}}, "structure": {"cell": {"a": 9.159, "c": 3.004}, "sites": [["Mg", "4g", 0.1712, 0.6712, 0], ["Co", "2c", 0, 0.5, 0.5], ["Co", "8j", 0.0698, 0.2023, 0.5], ["Ga", "2a", 0, 0, 0], ["Si", "4g", 0.3722, 0.8722, 0]], "relaxed_in": "r²SCAN", "starting_structure": "a calculated one from the Alexandria database"}, "ground_state": {"method": "r²SCAN", "program": "dft", "energy_above_hull_meV_per_atom": 102, "magnetic_order": "antiferromagnetic", "kind_of_order_is_decided_in_this_method": false}, "notes_on_the_results": {"notes": ["By Löwdin's projections, Ga's p orbital along the axis of Vzz holds 0.84 electrons, and the two across it 0.98 each on average. These counts move charge from anions to cations, so they compare only between sites with like neighbours, and to about 0.03 electron. In our tests an imbalance of under 0.2 electron followed the gradient poorly.", "Where the asymmetry is near 1, Vzz's sign and axis say little.", "The remaining notes are on the crystal's structure and ground state.", "The magnetic order is undecided, since the lowest states are too close to rank with confidence."]}, "run_times": {"this_property": ["r²SCAN single point with electric field gradients (20 atoms, 700 k-points, spin-polarised): 11 min on 16 vCPUs (Intel Xeon).", "r²SCAN single point with electric field gradients, 2 runs (20 atoms, spin-polarised): 8.8 min (352 k-points) and 23 min (700 k-points) on 32 vCPUs (Intel Xeon).", "r²SCAN single point with electric field gradients, with its SCF unconverged (20 atoms, 352 k-points, spin-polarised): 8.3 min on 16 vCPUs (Intel Xeon).", "r²SCAN single point, with its SCF unconverged (20 atoms, 352 k-points, spin-polarised): 5.8 min on 16 vCPUs (Intel Xeon).", "r²SCAN single point (20 atoms, 352 k-points, spin-polarised): 4.9 min on 32 vCPUs (Intel Xeon).", "Together these used 26 vCPU-hours."]}}